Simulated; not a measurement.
{"formula": "Tl3UPu2Te6", "space_group": "C2/m", "property": "effective masses", "method": {"name": "r²SCAN+rVV10 without spin–orbit coupling or phonons, as the bare bands' conductivity masses, averaged over each edge's carriers at 300 K", "program": "The DFT code and BoltzTraP2 26.3.1", "known_error": "Our tests don't cover masses that fail their checks, or that are from a gap under 0.1 eV."}, "notes": ["Carrier masses, by BoltzTraP2 on the DFT code's bands in r²SCAN+rVV10 without spin–orbit coupling, whose gap is 0.07 eV. They are averaged over the carriers in all of a band edge's valleys at 300 K, with one relaxation time. The figures in these notes are only a guide, and aren't given as values.", "Values are capped at 50 mₑ. A heavier mass is only rough, and the interpolation's noise can make it far too light.", "In reality an actinide's 5f bands are much changed by spin–orbit coupling and by correlation, which are left out, so the figures for any edge that is made of them are only a rough guide.", "The remaining notes are on the crystal's structure and ground state.", "A partly filled 5f shell has several states in r²SCAN, and a calculation can end in one that is up to 0.1 eV per atom above the lowest, with another gap and another ranking of the magnetic orders. In our tests, r²SCAN's volumes for metals with moments on uranium, plutonium or americium ran from 6% too small to 15% too large.", "The ground state's moments on uranium and plutonium are the spins alone, without the orbital moments that spin–orbit coupling brings. The real moments on uranium and plutonium, and their order, may be quite different, and in many such metals they vanish.", "r²SCAN+rVV10 can choose the wrong magnetic order, or give one to a crystal that really has none."], "caution": "Some of these results are doubtful; see the notes after them.", "values": {"electron_mass_mₑ": null, "hole_mass_mₑ": null}, "structure": {"cell": {"a": 7.784, "b": 13.642, "c": 8.47, "beta": 108.14}, "sites": [["Tl", "2a", 0, 0, 0], ["Tl", "4g", 0, 0.3328, 0], ["U", "2d", 0, 0.5, 0.5], ["Pu", "4h", 0, 0.167, 0.5], ["Te", "4i", 0.2405, 0, 0.7191], ["Te", "8j", 0.24, 0.334, 0.7198]], "relaxed_in": "r²SCAN+rVV10", "starting_structure": "a calculated one from the Alexandria database"}, "ground_state": {"method": "r²SCAN+rVV10", "program": "dft", "energy_above_hull_meV_per_atom": 0, "magnetic_order": "antiferromagnetic", "kind_of_order_is_decided_in_this_method": false}, "notes_on_the_results": {"notes": ["Electrons: 6.56 mₑ along b, 7.87 along a and 610 normal to the ab plane, with a harmonic mean of 10.7. Their density-of-states mass, with all bands and valleys, is 7.61 mₑ. At the edge's own wavevector, the next band of its spin lies 0.05 eV higher. Among the states within 0.1 eV of the edge, that vertical distance falls to about 0.01 eV.", "Holes: 0.61 mₑ along b, 0.98 along a and 130 normal to the ab plane, with a harmonic mean of 1.12. Their density-of-states mass, with all bands and valleys, is 1.49 mₑ. At the edge's own wavevector, the next band of its spin lies 0.24 eV lower. Among the states within 0.1 eV of the edge, that vertical distance falls to about 0.13 eV.", "The magnetic cell is twice as large as the crystal's primitive cell. That folds the bands, so the next band can be the same one, brought from another wavevector.", "With a gap under 0.1 eV the masses are unsure, since a slight error in the levels could close it, or change a light mass greatly.", "The remaining notes are on the crystal's structure and ground state.", "The magnetic order is undecided, since the lowest states are too close to rank with confidence.", "In r²SCAN+rVV10, a gap as narrow as this crystal's is often half the real one, or less."]}, "run_times": {"this_property": ["r²SCAN+rVV10 single point with band energies, 7 runs (24 atoms, 120 k-points, spin-polarised): from 26 min (bands at 229 k-points) to 55 min (bands at 320 k-points) on 32 vCPUs (Intel Xeon), summing to 4.4 h.", "r²SCAN+rVV10 single point with band energies (24 atoms, 120 k-points, bands at 320 k-points, spin-polarised): 26 min on 16 vCPUs (Intel Xeon).", "BoltzTraP2, band interpolation and Boltzmann transport (24 atoms, 14 bands, 401 irreducible k-points): 5 s on 4 vCPUs (Intel Xeon).", "r²SCAN+rVV10 single point with band energies, with its SCF unconverged, 3 runs (24 atoms, 120 k-points, bands at 320 k-points, spin-polarised): 10 to 11 min each on 16 vCPUs (AMD EPYC), summing to 33 min.", "Together these used 157 vCPU-hours."]}}